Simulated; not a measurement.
{"formula": "C16H14CdN6", "space_group": "P2_1/c", "property": "spin–orbit splittings at the band edges", "method": {"name": "r²SCAN with spin–orbit coupling", "program": "dft", "known_error": "In our tests on 11 semiconductors with no atom heavier than tellurium, r²SCAN's split-off energies were typically 5% under the measured ones (in Carrier and Wei, arXiv:cond-mat/0403409), while its gaps are usually too narrow, and its spin splittings have had only one test against measurement (Sakano et al., arXiv:1205.3005)."}, "notes": ["The bands, and so the gap, were made self-consistent with spin–orbit coupling, with no atom moved.", "The crystal has an inversion, which with time reversal keeps every level twofold, so no band's spins are split.", "Coordinates of k are in the reciprocal axes of the conventional cell.", "The remaining notes are on the crystal's structure and ground state.", "The gap in r²SCAN+rVV10 is typically 20 to 30% too narrow, by our tests."], "values": {"r²SCAN_gap_without_the_coupling_eV": 2.13, "r²SCAN_gap_with_the_coupling_eV": 2.13, "valence_top_at": "near k = (0.5, 0.17, 0)", "conduction_bottom_at": "near k = (0.5, 0.17, 0)", "valence_spin_splitting_meV": 0, "valence_spin_splitting_coefficient_α_eV_Å": 0, "conduction_spin_splitting_meV": 0, "conduction_spin_splitting_coefficient_α_eV_Å": 0}, "structure": {"cell": {"a": 9.044, "b": 7.949, "c": 10.109, "beta": 91.12}, "sites": [["Cd", "2a", 0, 0, 0], ["C", "4e", 0.0493, 0.1902, 0.7107], ["C", "4e", 0.2104, 0.6651, 0.0881], ["C", "4e", 0.2212, 0.2389, 0.3491], ["C", "4e", 0.2221, 0.1284, 0.2441], ["C", "4e", 0.3204, 0.5439, 0.0864], ["C", "4e", 0.3284, 0.6747, 0.435], ["C", "4e", 0.4409, 0.564, 0.0034], ["C", "4e", 0.4429, 0.7104, 0.9263], ["N", "4e", 0.111, 0.1455, 0.8274], ["N", "4e", 0.1119, 0.1743, 0.1561], ["N", "4e", 0.2129, 0.6956, 0.5141], ["H", "4e", 0.0426, 0.623, 0.8343], ["H", "4e", 0.1158, 0.6494, 0.1512], ["H", "4e", 0.2887, 0.2426, 0.4381], ["H", "4e", 0.2911, 0.0199, 0.227], ["H", "4e", 0.3084, 0.0656, 0.6488], ["H", "4e", 0.3274, 0.561, 0.3756], ["H", "4e", 0.4682, 0.2369, 0.641]], "relaxed_in": "r²SCAN+rVV10", "starting_structure": "a measured one from the Crystallography Open Database"}, "ground_state": {"method": "r²SCAN+rVV10", "program": "dft", "energy_above_hull_meV_per_atom": 181, "magnetic_order": "none"}, "notes_on_the_results": {"notes": ["Without the coupling, neither edge is a threefold level that lies clear of the other bands, so no split-off energy is given."]}, "run_times": {"this_property": ["r²SCAN single point, 2 runs (74 atoms): 11 s (18 k-points) and 19 s (54 k-points) on 16 vCPUs (AMD EPYC).", "r²SCAN single point with band energies, 3 runs (74 atoms, 18 k-points): from 19 s (bands at 25 k-points) to 30 s (bands at 60 k-points) on 16 vCPUs (AMD EPYC), summing to 71 s.", "r²SCAN+SOC single point with band energies (74 atoms, 18 k-points, with a search for the band edges over many further k-points): 29 s on 16 vCPUs (AMD EPYC).", "Together these used 35 vCPU-minutes."]}}